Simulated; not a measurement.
{"formula": "Mn3Sb2", "space_group": "R-3m", "property": "altermagnetism and spin splitting", "method": {"name": "r²SCAN", "program": "dft", "known_error": "Its classing of a given order agreed with a second analysis for all 137 antiferromagnets in our tests, so it is as sure as the calculated order and structure."}, "notes": ["The values leave out spin–orbit coupling.", "The remaining notes are on the crystal's structure and ground state.", "r²SCAN can give a metal moments that are too large, or that the real one lacks, and can choose the wrong order.", "r²SCAN's large moments on Mn made several metals' volumes over 5% too large in our tests."], "caution": "The crystal's structure or ground state is in some doubt; see the notes after the results.", "structure": {"cell": {"a": 5.726, "c": 20.646}, "sites": [["Mn", "18h", 0.1638, 0.8362, 0.4424], ["Sb", "6c", 0, 0, 0.1119], ["Sb", "6c", 0, 0, 0.3316]], "relaxed_in": "r²SCAN", "starting_structure": "a calculated one from the Alexandria database"}, "values": {"is_altermagnet": false, "largest_spin_moment_within_a_sphere_μB": 3.83, "best_other_order_less_best_altermagnet_meV_per_magnetic_atom": -34}, "ground_state": {"method": "r²SCAN", "program": "dft", "energy_above_hull_meV_per_atom": 89, "magnetic_order": "antiferromagnetic"}, "notes_on_the_results": {"notes": ["In the calculated order, spins are opposed in 2/3 of the Mn–Mn pairs at 2.81 Å and in 2/3 at 2.88 Å. The real crystal's pattern can be another.", "It isn't an altermagnet, since a translation takes one spin's atoms to the other's, which makes the two spins' bands the same at every k-point. Of the orders that were searched, the best altermagnet lies 34 meV per Mn higher. That compares the best order of each sort on the structure and k-points of the search's rougher runs, and so leaves out what each gains by relaxing. The two oppose about the same shares of the near pairs of spins, so a list of orders by those shares may show them as one.", "The remaining notes are on the crystal's structure and ground state.", "Another structure of this formula, one built by analogy with a form of Mn₃As₂, in space group C2/m, lies 41 meV per atom below the crystal.", "A non-collinear magnetic order, of which none was calculated, is likely to be lower.", "In its magnetic order, a distortion strains the crystal by up to 2.9% and shifts atoms by up to 0.04 Å, which is averaged out in the structure that is given."]}}